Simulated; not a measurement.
{"formula": "La3YSc4O12", "space_group": "Pm", "property": "effective masses", "method": {"name": "r²SCAN without spin–orbit coupling or phonons, as the bare bands' conductivity masses, averaged over each edge's carriers at 300 K", "program": "The DFT code and BoltzTraP2 26.3.1", "known_error": "We have no test on bands as narrow as its holes', whose masses depend strongly on the functional, and whose real carriers often hop as small polarons, while in our tests the electrons' masses of 12 semiconductors were 8% off HSE06's."}, "notes": ["A carrier's mass is the harmonic mean over directions.", "The distance to the next band is the least at one k-point, among the states within 0.1 eV of the edge.", "The remaining notes are on the crystal's structure and ground state.", "The gap in r²SCAN is typically 20 to 30% too narrow, by our tests."], "structure": {"cell": {"a": 5.615, "b": 8.053, "c": 5.783, "beta": 90.09}, "sites": [["La", "1a", 0, 0, 0], ["La", "1a", 0.4758, 0, 0.4926], ["La", "1b", 0.4996, 0.5, 0.5888], ["Y", "1b", 0.9705, 0.5, 0.101], ["Sc", "2c", 0.4875, 0.2546, 0.0416], ["Sc", "2c", 0.9912, 0.2534, 0.5444], ["O", "1a", 0.5857, 0, 0.07], ["O", "1a", 0.8922, 0, 0.5778], ["O", "1b", 0.0897, 0.5, 0.4876], ["O", "1b", 0.3607, 0.5, 0.008], ["O", "2c", 0.1942, 0.1965, 0.2468], ["O", "2c", 0.2945, 0.2012, 0.7395], ["O", "2c", 0.6984, 0.308, 0.3333], ["O", "2c", 0.7962, 0.3144, 0.8484]], "relaxed_in": "r²SCAN", "starting_structure": "a calculated one from the Materials Project"}, "values": {"electron_mass_mₑ": 1.6, "electron_masses_by_direction_mₑ": {"at 16° from [101]": 1.2, "along b": 1.3, "at 18° from [10−1]": 4.2}, "electron_density_of_states_mass_mₑ": 1.7, "effective_density_of_conduction_states_at_300_K_per_cm3": 5.8e+19, "conduction_bottom_at": "Γ", "distance_to_the_next_conduction_band_eV": 0.26, "hole_mass_mₑ": 3.3, "hole_masses_by_direction_mₑ": {"at 5° from c": 2.6, "along b": 3.0, "at 5° from the normal to the bc plane": 5.3}, "hole_density_of_states_mass_mₑ": 6.2, "effective_density_of_valence_states_at_300_K_per_cm3": 3.9e+20, "valence_top_at": "Γ", "distance_to_the_next_valence_band_eV": 0.0}, "ground_state": {"method": "r²SCAN", "program": "dft", "energy_above_hull_meV_per_atom": 13, "magnetic_order": "none"}, "run_times": {"this_property": ["r²SCAN single point with band energies, 5 runs (20 atoms, 36 k-points): from 16 s (bands at 65 k-points) to 44 s (bands at 263 k-points) on 16 vCPUs (AMD EPYC), summing to 3.0 min.", "r²SCAN single point with band energies (20 atoms, 36 k-points, bands at 22 k-points): 28 s on 4 vCPUs (AMD EPYC).", "BoltzTraP2, band interpolation and Boltzmann transport (20 atoms, 9 bands, 604 irreducible k-points): 25 s on 4 vCPUs (Intel Xeon).", "Together these used 51 vCPU-minutes."]}}